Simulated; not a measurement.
{"formula": "TeSe", "space_group": "P1", "property": "quasiparticle band gap", "method": {"name": "G₀W₀ from r²SCAN, without phonons or spin–orbit coupling, but for the values that name the coupling", "program": "dft", "known_error": "In our tests on 16 semiconductors with heavy atoms, none an oxide, G₀W₀ from r²SCAN missed the measured band gap by 0.2 eV on average without spin–orbit coupling, and by 0.13 with it."}, "notes": ["For the gap with spin–orbit coupling, each band edge is moved as the coupling moves it in r²SCAN.", "The DFT code gives the quasiparticle levels, and our own scripts extrapolate them in plane waves and k-points and interpolate them onto a denser mesh of k-points.", "Coordinates of k are in the reciprocal axes of the conventional cell."], "caution": "Some of these results are doubtful; see the notes after them.", "values": {"band_gap_eV": 0.97, "gap_type": "indirect, but nearly direct", "valence_top_at": "near k = (0.24, −0.35, 0.1)", "conduction_bottom_at": "near k = (0.32, −0.33, 0)", "least_direct_gap_eV": 1.02, "least_direct_gap_at": "near k = (0.32, −0.33, 0.02)", "numerical_error_eV": 0.06, "quasiparticle_weight_at_valence_top": 0.74, "quasiparticle_weight_at_conduction_bottom": 0.75, "gap_between_the_same_states_in_r²SCAN_eV": 0.66, "gap_between_the_same_states_with_bare_exchange_eV": 5.1, "band_gap_with_spin_orbit_eV": 0.83, "least_direct_gap_with_spin_orbit_eV": 0.87}, "measured": ["Measured on Se0.5Te0.5 (alloy, P3121): optical gap 0.75 eV (approximate, nominal composition, optical absorption)."], "structure": {"cell": {"a": 4.314, "b": 4.361, "c": 10.986, "alpha": 89.07, "beta": 89.46, "gamma": 61.12}, "sites": [["Te", "1a", 0, 0, 0], ["Te", "1a", 0.0043, 0.9924, 0.5149], ["Te", "1a", 0.7362, 0.7229, 0.336], ["Se", "1a", 0.5047, 0.2229, 0.1666], ["Se", "1a", 0.504, 0.23, 0.6816], ["Se", "1a", 0.7339, 0.7725, 0.8357]], "relaxed_in": "r²SCAN+rVV10", "starting_structure": "a calculated one from the Materials Project"}, "ground_state": {"method": "r²SCAN+rVV10", "program": "dft", "energy_above_hull_meV_per_atom": 2, "band_gap_eV": 0.65, "band_gap_with_spin_orbit_eV": 0.51, "magnetic_order": "none"}, "notes_on_the_results": {"notes": ["G₀W₀ starts from r²SCAN without rVV10, whose gap on this structure is 0.66 eV.", "At their nearest, the two edges' k-points lie 0.14 Å⁻¹ apart.", "Other k-points, in another valley or along a flat band, lie so near an edge in energy that whether the gap is direct is too close to tell. Taken at face value, the valence band is 0.02 eV lower at a point near k = (0.37, 0.63, 0) than at a point near k = (0.24, −0.35, 0.1).", "On 32 k-points, with the screening and the empty bands cut off at 100 eV, G₀W₀'s gap is an unconverged 0.93 eV. Extrapolating the mesh, from 16 and 32 points, changes that by 0.00 eV. Extrapolating the basis, by runs with harder PAW files and cutoffs of up to 260 eV on a coarser mesh, and by a remainder that is fitted to higher cutoffs in small cells, changes it by +0.04 eV. An edge lies between the mesh's points, where the correction is interpolated. The numerical error is about ±0.06 eV, mostly from the basis."]}, "run_times": {"this_property": ["G₀W₀@r²SCAN quasiparticle energies with their ground state, 4 runs (6 atoms): from 8 s (4 k-points, 459 bands, 100 eV screening cutoff) to 28 s (16 k-points, 459 bands, 100 eV screening cutoff) on 4 vCPUs (Intel Xeon), summing to 72 s.", "G₀W₀@r²SCAN quasiparticle energies with their ground state, 2 runs (6 atoms): 21 s (32 k-points, 459 bands, 100 eV screening cutoff) and 26 s (4 k-points, 1,771 bands, 260 eV screening cutoff) on 16 vCPUs (AMD EPYC).", "r²SCAN+rVV10 single point with band energies, 2 runs (6 atoms, 140 k-points): 14 s (bands at 5 k-points) and 31 s (bands at 17 k-points) on 4 vCPUs (Intel Xeon).", "r²SCAN single point, 2 runs (6 atoms): 10 s (50 k-points) and 26 s (252 k-points) on 4 vCPUs (Intel Xeon).", "r²SCAN single point with band energies, 5 runs (6 atoms, 140 k-points): from 14 s (bands at 15 k-points) to 56 s (bands at 370 k-points) on 4 vCPUs, summing to 2.2 min.", "r²SCAN single point with band energies (6 atoms, 140 k-points, bands at 15 k-points): 5 s on 16 vCPUs (AMD EPYC).", "r²SCAN+SOC single point with band energies (6 atoms, 96 k-points, with a search for the band edges over many further k-points): 29 s on 16 vCPUs (Intel Xeon).", "Together these used 41 vCPU-minutes."]}}